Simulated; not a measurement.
{"formula": "PrNi5Sn", "space_group": "P6_3/mmc", "property": "magnetic ground state among collinear orders", "method": {"name": "r²SCAN", "program": "our DFT code", "known_error": "On metals of V to Ni other than oxides and halides in our tests, it told rightly whether a magnet has a net moment or is an antiferromagnet in 82 of 96, made strong magnets' net moments 14% too large on average, and gave moments to 13 of 22 that have no magnetic order. Its competing phases and elements may have used any of our builds. Put on one zero, their energies agreed within 0.13 meV per atom in nine of ten, but about one magnetic run in fifty ended in another state."}, "notes": ["The moments are spins alone, and a site's is that within a sphere whose radius is about 0.4 of its atom's shortest bond.", "A label such as Pr2 counts that element's sites, in the structure's order.", "The values with spin–orbit coupling rest on a further run, with no atom moved and the spins started along c. All the others leave it out. That run, and the one without it on the same k-points, are VASP's in r²SCAN, since our DFT code can't add it with our PAW files that hold 4f electrons in the core. VASP's hold them there too.", "Pr is calculated as trivalent, with its 4f electrons held in the core, so their moment and levels are left out. Its PAW file is pslibrary's, regenerated with an added f projector that was set by agreement with VASP.", "Plain r²SCAN's moments in the antiferromagnetic metals that we tested were about right where the measured ones are large, but 1 to 2 μB too high where those are about 2 μB or less. Plain r²SCAN also gives moments, small or large, to many metals that have no magnetic order.", "The ground state's values with spin–orbit coupling are our DFT code's without it, plus the changes that VASP finds in r²SCAN, since our DFT code can't add it with our PAW files that hold 4f electrons in the core."], "caution": "Some of these results are doubtful; see the notes after them.", "values": {"magnetic_order_without_4f_moments": "antiferromagnetic", "kind_of_order_is_decided_in_this_method": false, "net_moment_without_4f_moments_μB_per_formula_unit": 0.0, "site_moments_without_4f_moments_μB": {"Pr2": [0.04, -0.04], "Ni1": [0.38, -0.38], "Ni2": [0.55, -0.55], "Ni3": [0.21, -0.21], "Ni4": [0.38, -0.38]}, "with_spin_orbit": {"sizes_of_spin_moments_without_4f_moments_μB": {"Ni": {"from": 0.2, "to": 0.56}}}, "without_it_on_the_same_k_points": {"sizes_of_spin_moments_without_4f_moments_μB": {"Ni": {"from": 0.21, "to": 0.57}}}, "list_of_orders": [{"order": "the ground state's order (spins opposed in none of the Ni1–Ni2 pairs at 2.83 Å, all of the Ni3–Ni3 pairs at 3.33 Å and all of the Ni4–Ni4 pairs at 5.95 Å)", "energy_meV_per_magnetic_atom": -2.3}, {"order": "spins opposed in none of the Ni1–Ni2 pairs at 2.83 Å, all of the Ni3–Ni3 pairs at 3.33 Å and half of the Ni4–Ni4 pairs at 5.95 Å (0.2 to 0.5 μB on only 9/10 of the Ni)", "energy_meV_per_magnetic_atom": -1.4}, {"order": "parallel spins (0.4 μB on only 4/5 of the Ni)", "energy_meV_per_magnetic_atom": 0}]}, "structure": {"cell": {"a": 4.907, "c": 19.619}, "sites": [["Pr", "2a", 0, 0, 0], ["Pr", "2c", "1/3", "2/3", 0.25], ["Ni", "2b", 0, 0, 0.25], ["Ni", "2d", "1/3", "2/3", 0.75], ["Ni", "4f", "1/3", "2/3", 0.5446], ["Ni", "12k", 0.1664, 0.3328, 0.6474], ["Sn", "4f", "1/3", "2/3", 0.0874]], "relaxed_in": "r²SCAN", "starting_structure": "a calculated one from the Materials Project"}, "ground_state": {"method": "r²SCAN", "program": "our DFT code", "energy_above_hull_meV_per_atom": 16}, "notes_on_the_results": {"notes": ["By their coarse meshes of k-points, the list's energies can be several meV off.", "The magnetic order is undecided, since the lowest states are too close to rank with confidence. One of them has a net moment of 1.3 μB per formula unit, and the values are for another. Spins are parallel out to 5.85 Å, and opposed in all of the Ni4–Ni4 pairs at 5.95 Å and in none at 6.35 Å. That leaves out the Ni atoms with smaller moments. The spins form (001) layers 2.0 to 5.8 Å apart, three up and three down.", "This is the lowest state found from 80 collinear starts. The list's distances and energies, per magnetic atom, are from rougher runs with fewer k-points, on the structure relaxed from parallel spins. With the full k-points, and relaxed only where that promised a gain, this state lies 1.8 meV per magnetic atom below parallel spins. Relaxing this order promised next to no gain, so its structure is the one to which the parallel start relaxed. The list leaves out further states, from +10.3 up. The atoms that count as magnetic here are 4/5 of the Ni."]}}